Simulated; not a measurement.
{"formula": "KTe2F9", "space_group": "P-1", "property": "Bader charges", "method": {"name": "r²SCAN+rVV10, with Bader's analysis of the density", "program": "our DFT code", "known_error": "In our tests on over 100 crystals, our DFT code's and VASP's mean charges of an element differed by 0.01 e in the median, and by about 0.3 e at most, in perchlorates, where our DFT code's match a calculation with all the electrons."}, "notes": ["Sites are numbered by element in the order of the structure's list, and are given only where an element's atoms differ by 0.05 e or more.", "A Bader charge is not an oxidation state: in a salt it's usually smaller, and in an alloy it also counts how the atoms share the space.", "Our own script averages the atoms' charges, and gives any maximum of the density on a bond between two like atoms of a non-metal or metalloid to those atoms.", "The values leave out spin–orbit coupling.", "The remaining notes are on the crystal's structure and ground state.", "The gap of a halide in r²SCAN+rVV10 is typically 25 to 35% too narrow, by our tests."], "structure": {"cell": {"a": 4.608, "b": 9.14, "c": 9.312, "alpha": 108.12, "beta": 94.77, "gamma": 96.7}, "sites": [["K", "2i", 0.1222, 0.2636, 0.0391], ["Te", "2i", 0.1372, 0.4126, 0.6777], ["Te", "2i", 0.3755, 0.9606, 0.6927], ["F", "2i", 0.0698, 0.4185, 0.3442], ["F", "2i", 0.1436, 0.5902, 0.1856], ["F", "2i", 0.1406, 0.9581, 0.8596], ["F", "2i", 0.2103, 0.7304, 0.4604], ["F", "2i", 0.2285, 0.2355, 0.7509], ["F", "2i", 0.2688, 0.049, 0.4146], ["F", "2i", 0.3457, 0.5623, 0.8682], ["F", "2i", 0.3624, 0.8971, 0.1451], ["F", "2i", 0.4885, 0.2065, 0.2594]], "relaxed_in": "r²SCAN+rVV10", "starting_structure": "a calculated one from the Materials Project"}, "values": {"mean_charges_e": {"K": 0.92, "Te": 2.79, "F": -0.72}, "charges_of_unlike_sites_e": {"F1": -0.73, "F2": -0.7, "F3": -0.73, "F4": -0.74, "F5": -0.74, "F6": -0.74, "F7": -0.73, "F8": -0.69, "F9": -0.69}, "mean_basin_volumes_Å3": {"K": 18.4, "Te": 15.8, "F": 14.8}}, "ground_state": {"method": "r²SCAN+rVV10", "program": "our DFT code", "energy_above_hull_meV_per_atom": 0, "magnetic_order": "none"}, "run_times": {"this_property": ["Our DFT code, r²SCAN+rVV10 single point with Bader charges (24 atoms, 120 k-points): 26 s on 16 vCPUs (AMD EPYC)."]}}